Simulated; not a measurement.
{"title": "Dissociative adsorption, on bare Rh(111): Mo(CO)₆ dissociates at its bond to CO", "sort": "dissociative adsorption", "process": "Steps of this sort occur in chemical vapour and atomic layer deposition. These molecules and this surface are one of many combinations that were calculated for comparison, and need not be a working process.", "equation": "Mo(CO)₆ → Mo(CO)₅* + CO*", "notation": "A star marks what is bound to the surface. CO is carbonyl.", "surface": "bare Rh(111)", "molecules": ["Mo(CO)₆, hexacarbonylmolybdenum"], "series": [{"series": "on several surfaces: Mo(CO)₆ dissociates at its bond to CO", "what_changes": "the surface", "here": "bare Rh(111)"}, {"series": "on bare Rh(111): M(CO)₆ dissociates at its bond to CO", "what_changes": "the central atom M", "here": "Mo"}, {"series": "on bare Rh(111): MoL₆ dissociates at its bond to L", "what_changes": "the ligand L", "here": "CO"}], "method": {"slab": "The slab was cut from the bulk crystal, with 4 atomic layers. The lowest 2 are held at the bulk's places. The cell has r²SCAN+rVV10's own lattice constants. For this record DFT relaxed all but the 32 held atoms of the slab's 64 (Rh₆₄), in a periodic cell of 10.71 by 10.71 Å at 120° (0.99 nm²) that is 27.5 Å high.", "dft": "Plane-wave PAW DFT in our DFT code, with a cutoff of 540 eV (around which the plane waves fade out), a 3×3 mesh of k-points centred on Γ, Gaussian smearing of 0.2 eV and a dipole correction. Each gas is one molecule in a box, at the same cutoff. Structures were converged on r²SCAN+rVV10's own forces, to 0.03 eV/Å unless a doubt says otherwise, by our optimiser, in which a learned potential only chooses the next point. Each energy is then a single point with a search for lower electronic states, magnetic ones included. That search keeps the metal's magnetic order. The values in rev-vdW-DF2 and RPBE are such single points on r²SCAN+rVV10's structures, and not those methods' own minima or saddles. RPBE has no dispersion term, so can put a state that dispersion binds, as it does a large adsorbed molecule, far too high.", "search": "Paths were searched with the potential PET-MAD (PET-MAD-S 1.6, learned from r²SCAN without spin), with D3(BJ) added. From 6 choices of reacting atoms it relaxed 292 poses with the bonds half made, tried to climb from 33 of them to saddles, and drove the bonds from 30 other starts, and found 10 paths, repeats included. The choices were of these sorts: over one Rh atom; with the molecule's Mo brought to a Rh atom bonded to nine Rh, and its C to a Rh atom bonded to nine Rh; with only the ligand brought to a Rh atom bonded to nine Rh. A second learned potential made 142 further searches for saddles and relaxed 200 poses of the adsorbed gas. 3 of the lowest paths were then tried in DFT. The record gives one that runs downhill from the gas if there is one, and otherwise the lowest, preferring those without side reactions. A lower path, or another reaction altogether, may exist. Any barrier between the gas and the path's start wasn't searched for in DFT.", "zero_point_terms": "They are harmonic, from the vibrations of 14 atoms at and around the reacting bonds, with all the others held. Each is for r²SCAN+rVV10's own states, and needn't suit a method whose value is between others.", "warnings": "The optimiser's points go through the program's interface for dynamics, which can warn of a trajectory's energy whenever the search jumps to an unrelated structure. A real change of electronic state at a given structure shows against its single point, and is then listed as a doubt."}, "known_errors": ["This sort of step missed our check against measurements. Against 10 barriers from the gas to the dissociation of H₂, CH₄ and NH₃ on elemental metals, derived from experiments, r²SCAN+rVV10 was off by 0.34 eV on average (55% of their mean size), and too low in 9. Of 24 differences over 0.3 eV between those cases, r²SCAN+rVV10 had the right sign in 24, and was off by 0.26 eV (35%) on average. Most of the references are for a rigid face, where ours relaxes. That of H₂ on Ru is on the way in from the gas, where ours is a later saddle. No precursor was checked.", "In 97 random steps of this kind, searched with one potential, a second search with twice the tries found a path more than 0.1 eV lower, or one with no barrier, in 16, where barriers averaged 0.9 eV. Three slower ones hadn't ended, and neither search can find a mechanism that wasn't among its routes.", "On our structures, mostly of non-metals, VASP's single points repeated 133 of r²SCAN+rVV10's barriers to 0.008 eV on average (1% of their mean size), and 159 reaction energies to 0.012 eV (1%). A finer k-mesh moved such values by under 0.01 eV on average (under 1%), and by 0.17 eV at most.", "Energies are electronic ones, extrapolated to no smearing, with no zero-point, thermal or entropy terms and no spin–orbit coupling. They hold for this slab and coverage, and the slab's size wasn't varied for this case."], "doubts": ["Some of these results are doubtful; see the notes after them."], "reacting_bonds": {"site_and_mechanism": "with only the ligand brought to a Rh atom bonded to nine Rh", "bonds_to_break": ["Mo65–C66"], "pairs_that_the_search_drew_together": ["C66–Rh55"]}, "outcome": "No barrier was found along this path. DFT followed it downhill to the reacted state. It starts 3.62 eV below the reactants apart, with the gas's nearest atom 1.9 Å from one of the surface's. That took a rough scan of the bonds' lengths out of a shallow minimum, which rose by no more than 0.01 eV.", "values": [{"quantity": "barrier from the path's start to its end", "definition": "No saddle was found, in r²SCAN+rVV10. The other methods didn't test that.", "eV": {"r²SCAN+rVV10": 0.0}}, {"quantity": "adsorption energy", "definition": "The energy of the path's start less that of the reactants apart. It's negative where the gas binds, before it reacts. Only places near the reacting sites were searched.", "eV": {"r²SCAN+rVV10": -3.62, "rev-vdW-DF2": -2.93, "RPBE": -0.87}, "agreement": "The slab's 2 methods with dispersion agree on the sign, and span 0.69 eV, or 19% of r²SCAN+rVV10's value. RPBE, without dispersion, has the same sign as r²SCAN+rVV10.", "zero_point_term_to_add_eV": {"r²SCAN+rVV10": -0.03}}, {"quantity": "reaction energy", "definition": "The energy of the path's end less that of the reactants apart. It's negative where the step releases energy. The product is the minimum in which this path ends, and may not be the lowest.", "eV": {"r²SCAN+rVV10": -4.33, "rev-vdW-DF2": -3.68, "RPBE": -1.42}, "agreement": "The slab's 2 methods with dispersion agree on the sign, and span 0.65 eV, or 15% of r²SCAN+rVV10's value. RPBE, without dispersion, has the same sign as r²SCAN+rVV10.", "zero_point_term_to_add_eV": {"r²SCAN+rVV10": -0.06}}], "notes": ["A separate search over sites and conformers found no product of this equation alone that lies more than 0.05 eV below this path's.", "DFT's first path had no barrier, and ended on the surface, before anything left, at -4.33 eV from the reactants apart in r²SCAN+rVV10. It then tried the proposed paths whose products the potential put lower. That gave a path whose saddles and end reach -0.52 eV, and whose last energy, with any further reactions, is -4.49 eV. It was less sound or not clearly better, so this record gives the first. The first's last energy is -4.33 eV.", "In rev-vdW-DF2 the atoms' moments differ much from r²SCAN+rVV10's in the surface before the step, the path's start and the path's end.", "In RPBE the atoms' moments differ much from r²SCAN+rVV10's in the surface before the step, the path's start and the path's end."], "states": {"about": "All of these are r²SCAN+rVV10's, unless a key names another method. An atom's number is its place in the cell, and a bonded neighbour is any atom within about 1.3 times the sum of the covalent radii, which at a saddle can be a mere contact. Energies count from the surface before the step, with any arriving gas far away. Stiff vibrations are the harmonic ones above 1300 cm⁻¹, of the atoms around the reacting bonds alone. Atoms' moments are Hirshfeld's. Where a molecule has no bound empty level, its LUMO is a state of its box. A d band's centre is taken from 10 eV below the Fermi level to 5 eV above. The dipole is the whole cell's, and is positive where its positive end is on top.", "in_order": [{"state": "the surface before the step", "is": "a minimum", "bonded_neighbours_Å": {"Rh55": "9 Rh at 2.66 to 2.68"}, "bader_charges_e": {"Rh55": -0.05}, "moments_muB": {"cell": 0.5, "Rh55": -0.46}, "work_function_eV": 5.22, "d_band_centres_from_the_fermi_level_eV": {"Rh55": -1.95}, "cell's_moment_by_method_muB": {"r²SCAN+rVV10": 0.5, "rev-vdW-DF2": 0.0, "RPBE": 0.0}, "dipole_e_Å": 0.01}, {"state": "the arriving gas", "is": "a molecule of MoC₆O₆", "lengths_Å": {"Mo65–C66": 2.05}, "stiff_vibrations_per_cm": [2042, 2042, 2043, 2068, 2069, 2165], "bonded_neighbours_Å": {"Mo65": "C74 2.05, C66 2.05, C72 2.05, C70 2.05, C68 2.05, C76 2.05", "C66": "O67 1.14, Mo65 2.05"}, "bader_charges_e": {"Mo65": 1.45, "C66": 0.93}, "homo_lumo_gap_eV": {"r²SCAN+rVV10": 3.91}}, {"state": "the path's start", "is": "a minimum", "energy_eV": -3.62, "lengths_Å": {"Mo65–C66": 2.32, "C66–Rh55": 2.96}, "stiff_vibrations_per_cm": [1812, 1819, 1841, 2035, 2038, 2095], "bonded_neighbours_Å": {"Rh55": "9 Rh at 2.61 to 2.72", "Mo65": "C72 2.00, C76 2.01, C74 2.01, C68 2.30, C66 2.32, C70 2.38, Rh52 2.79, Rh56 2.80, Rh53 2.81", "C66": "O67 1.17, Rh56 1.91, Mo65 2.32"}, "bader_charges_e": {"Rh55": 0.0, "Mo65": 1.36, "C66": 0.82, "sum over the atoms from the gas": -0.34}, "moments_muB": {"cell": 1.14, "Rh55": -0.44, "Mo65": 0.01, "C66": 0.0}, "work_function_eV": 5.65, "dipole_e_Å": -0.24, "other_bonds_since_the_reactants": "Rh52–Mo65, Rh52–C68, Rh53–Mo65, Rh53–C70, Rh56–Mo65 and Rh56–C66 formed"}, {"state": "the path's end", "is": "a minimum", "energy_eV": -4.33, "lengths_Å": {"Mo65–C66": 4.56, "C66–Rh55": 2.08}, "stiff_vibrations_per_cm": [1683, 1774, 1860, 2012, 2054, 2090], "bonded_neighbours_Å": {"Rh55": "C66 2.08, 9 Rh at 2.64 to 2.74", "Mo65": "C76 2.02, C74 2.02, C72 2.06, C70 2.11, C68 2.31, Rh53 2.64, Rh56 2.66, Rh52 2.82", "C66": "O67 1.18, Rh59 2.05, Rh60 2.07, Rh55 2.08"}, "bader_charges_e": {"Rh55": 0.06, "Mo65": 1.37, "C66": 0.78, "sum over the atoms from the gas": -0.45}, "moments_muB": {"cell": 1.45, "Rh55": -0.23, "Mo65": 0.0, "C66": 0.0}, "work_function_eV": 5.71, "dipole_e_Å": -0.27, "other_bonds_since_the_reactants": "Rh52–Mo65, Rh52–C68, Rh53–Mo65, Rh53–C70, Rh54–O71, Rh56–Mo65, Rh59–C66 and Rh60–C66 formed"}]}, "structures": {"about": "Positions in Å of the reacting groups and the atoms that hold them, with the vacuum along +z. The slab is periodic in its plane, so two bonded atoms may be printed a cell apart. The minima and saddles are r²SCAN+rVV10's.", "the path's start": "Rh52 1.29 3.84 12.69; Rh53 2.67 6.24 12.70; Rh54 1.32 8.53 12.48; Rh55 5.37 1.51 12.48; Rh56 4.07 3.84 12.69; Rh59 2.68 10.82 12.48; Rh60 6.73 3.87 12.48; Mo65 2.67 4.60 14.99; C66 4.69 3.59 14.48; O67 5.58 3.19 15.13; C68 0.78 3.40 14.48; O69 -0.03 2.83 15.11; C70 2.59 6.92 14.47; O71 2.53 7.86 15.17; C72 2.75 3.02 16.20; O73 2.79 2.12 16.91; C74 3.99 5.45 16.25; O75 4.72 5.92 16.99; C76 1.28 5.34 16.23; O77 0.50 5.75 16.96", "the path's end": "Rh52 1.32 3.86 12.72; Rh53 2.67 6.24 12.55; Rh54 1.31 8.50 12.54; Rh55 5.33 1.55 12.57; Rh56 4.02 3.85 12.50; Rh59 2.70 10.82 12.56; Rh60 6.69 3.90 12.57; Mo65 3.01 4.83 14.76; C66 6.72 2.32 13.91; O67 6.73 2.33 15.09; C68 1.01 3.69 14.63; O69 0.24 3.22 15.37; C70 2.25 6.77 14.46; O71 1.75 7.81 14.77; C72 3.58 3.01 15.55; O73 3.85 2.03 16.05; C74 4.75 5.56 15.48; O75 5.72 5.95 15.95; C76 2.17 5.23 16.54; O77 1.65 5.49 17.53"}, "notes_on_the_results": {"doubts": ["In r²SCAN+rVV10 this slab is slightly lower with weak magnetic moments, which are probably an artefact of the functional.", "Off the path, the search met a minimum at -3.70 eV in r²SCAN+rVV10, in which bonds have already changed (Rh54–C72, Rh55–Mo65, Rh58–C72, Rh59–Mo65, Rh59–C72, Rh60–Mo65 and Mo65–O73 formed, and Mo65–C72 parted). So there may be an easier way, and no value counts from it."]}, "run_times": ["search for the step's paths with the learned potential PET-MAD and D3(BJ), 2 runs (77 atoms): 2,792 to 3,655 s each on 16 vCPUs (AMD EPYC).", "first guesses at the step's saddles with the learned potential PET-MAD and D3(BJ), 2 runs (77 atoms): 324 to 424 s each on 16 vCPUs (AMD EPYC).", "searches for saddles and their ends with a learned potential, and not DFT, 6 runs (77 atoms): 17 to 345 s each on one shared H100.", "turning groups about their bonds, with no energies, 2 runs: 2 to 4 s each on 4 vCPUs (AMD EPYC).", "relaxations with a learned potential, and not DFT, 3 runs (77 atoms): 20 to 26 s each on one shared H100.", "checks of the proposed structures with the learned potential PET-MAD and D3(BJ), 3 runs (77 atoms): 19 to 123 s each on 8 vCPUs (AMD EPYC, Intel Xeon).", "r²SCAN+rVV10 relaxation in our DFT code, with the learned potential PET-MAD choosing the steps (64 atoms): 126 s on 16 vCPUs (AMD EPYC).", "r²SCAN+rVV10 single point in our DFT code, with a search for lower electronic states (64 atoms): 2,441 s on 16 vCPUs (AMD EPYC).", "r²SCAN+rVV10 relaxation in our DFT code, with the learned potential PET-MAD choosing the steps, 11 runs (64 to 77 atoms): 311 to 8,289 s each on 32 vCPUs (AMD EPYC, Intel Xeon).", "r²SCAN+rVV10 single point in our DFT code, with a search for lower electronic states, 16 runs (64 to 77 atoms): 264 to 526 s each on 32 vCPUs (AMD EPYC, AMD EPYC 9755, Intel Xeon).", "r²SCAN+rVV10 relaxation of a molecule in our DFT code, with the learned potential PET-MAD choosing the steps (13 atoms): 100 s on 8 vCPUs (AMD EPYC).", "r²SCAN+rVV10 single point of a molecule in our DFT code, with a search for lower electronic states (13 atoms): 61 s on 8 vCPUs (AMD EPYC).", "r²SCAN+rVV10 search for saddles and their ends in our DFT code, with the learned potential PET-MAD choosing the steps, 3 runs (77 atoms): 5,891 to 54,041 s each on 32 vCPUs (AMD EPYC, Intel Xeon).", "search for the lowest product with the learned potential PET-MAD and D3(BJ) (77 atoms): 351 s on 16 vCPUs (AMD EPYC).", "rev-vdW-DF2 single point of a molecule in our DFT code, with a search for lower electronic states (13 atoms): 41 s on 8 vCPUs (AMD EPYC).", "RPBE single point of a molecule in our DFT code, with a search for lower electronic states (13 atoms): 23 s on 8 vCPUs (AMD EPYC).", "rev-vdW-DF2 single point in our DFT code, with a search for lower electronic states, 4 runs (64 to 77 atoms): 107 to 230 s each on 32 vCPUs (AMD EPYC, Intel Xeon).", "RPBE single point in our DFT code, with a search for lower electronic states, 4 runs (64 to 77 atoms): 135 to 348 s each on 32 vCPUs (AMD EPYC, Intel Xeon).", "r²SCAN+rVV10 force constants by finite differences in our DFT code, 9 runs (64 to 77 atoms): 475 to 7,282 s each on 32 vCPUs (AMD EPYC, AMD EPYC 9755, Intel Xeon).", "r²SCAN+rVV10 force constants by finite differences in our DFT code (13 atoms): 613 s on 8 vCPUs (AMD EPYC).", "rev-vdW-DF2 single points on 2 structures in our DFT code, with a search for lower electronic states (77 atoms): 387 s on 32 vCPUs (AMD EPYC).", "RPBE single points on 2 structures in our DFT code, with a search for lower electronic states (77 atoms): 616 s on 32 vCPUs (Intel Xeon).", "rev-vdW-DF2 single points on 3 structures in our DFT code, with a search for lower electronic states (77 atoms): 638 s on 32 vCPUs (Intel Xeon).", "RPBE single points on 3 structures in our DFT code, with a search for lower electronic states (77 atoms): 543 s on 32 vCPUs (AMD EPYC)."]}